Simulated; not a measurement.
{"material": "monolayer ZrNCl on Ni(111)", "family": "contacts to monolayer semiconductors", "design": {"channel": "ZrNCl", "contact": "Ni", "face": null}, "system": "monolayer ZrNCl on Ni(111)", "channel": "ZrNCl", "contact": "Ni", "contact_structure": "fcc", "contact_face": "(111)", "method": "One unstrained sheet on a slab of the contact, relaxed in r²SCAN+rVV10 by our DFT code, with 0.1 eV of Gaussian smearing, from a structure that the learned potential PET-MAD had chosen and relaxed. The free sheet's HSE06 band edges, with spin–orbit shifts from r²SCAN in VASP, are placed by the electrostatic potential at the sheet's innermost atoms. The values are the cells' weighted mean.", "check_against_measurements": {"summary": "Against published spectra of 18 monolayers on clean conductors (such as those of Bruix et al.), hole barriers were 0.20 eV off (root mean square, and 0.64 at worst), and the change from one channel to another 0.13 eV off, while three monolayer transistors' electron barriers (Xing et al. and Liu et al.) were 0.16 to 0.63 eV under the calculated ones. The change from one contact to another is much less sure: in those spectra it was 0.23 eV off, no better than predicting no change (0.20), and in devices, mostly of thicker flakes that were calculated as one sheet, it was 0.34 eV off against 0.42, a gain that rests on one laboratory's series, with only 5 of 14 large calculated changes measured at half their size or more. One more measured contact gave no result, as its relaxation didn't settle. A later comparison, with one spectrum each of MoSSe, WSSe, PtTe₂, phosphorene, arsenene and PbI₂ (such as that of Sakano et al.), was worse: their hole barriers were 0.38 eV off (0.73 for phosphorene), and a change of channel 0.41 eV, against 0.73 for predicting none. Beyond those, only the dichalcogenides of Mo and W, PtSe₂, InSe and GaSe were compared. The other properties, the metallic compounds and most of the other contacts weren't.", "properties": {"electron barrier": {"bar": "missed, with an error of 0.23 eV in a change of contact in spectra, against 0.20 for predicting no change, though it met the bar in devices and, over all the spectra, for a change of channel", "least_change_taken_as_resolved": "0.45 eV"}, "hole barrier": {"bar": "missed, with an error of 0.23 eV in a change of contact in spectra, against 0.20 for predicting no change, though it met the bar in devices and, over all the spectra, for a change of channel", "least_change_taken_as_resolved": "0.45 eV"}}, "failed": {"a barrier's change between two contacts, against spectra": "an error in a change of 0.23 eV, against a bar of 0.40 and 0.20 for predicting no change, though it beat that against devices"}}, "limits": "This is an ideal, clean and static contact to an undoped sheet, unlike a metal that is evaporated straight onto one. The free sheet's edges are moved rigidly, which leaves out the contact's screening of the gap and the mixing of their states. Barriers read from transistors can be far lower. Only pure Fe, Co and Ni have spin, and no charge density wave is looked for, though a contact's free top layer can relax into one. The sheet can shift one thin slab's work function by up to about 0.3 eV.", "definitions": "The electron barrier is the sheet's conduction edge less the Fermi level, and the hole barrier the Fermi level less its valence edge. The spacing is between the two facing planes of atoms. The work of separation parts the two without letting either relax.", "free_sheet": {"structure": "β", "lattice_A": [3.604, 3.604], "ionisation_energy_eV": 7.379, "electron_affinity_eV": 4.498}, "values": {"electron_barrier_eV": 0.182, "hole_barrier_eV": 2.7, "work_function_of_slab_underside_eV": 5.072, "vacuum_level_change_on_adding_sheet_eV": -0.339, "rigid_work_of_separation_J_per_m2": 0.388, "spacing_between_outer_planes_A": 2.922}, "cells": [{"contact_thickness": "5 planes", "contact_strains": [-0.0198, -0.0198], "area_A2": 44.99, "weight": 0.5, "values": {"electron_barrier_eV": 0.199, "hole_barrier_eV": 2.683, "work_function_of_slab_underside_eV": 5.054, "vacuum_level_change_on_adding_sheet_eV": -0.311, "rigid_work_of_separation_J_per_m2": 0.367, "spacing_between_outer_planes_A": 2.987}, "largest_force_eV_per_A": 0.007, "structure_from_learned_potential": {"cell_A": [[7.207, 0.0, 0.0], [-3.604, 6.242, 0.0], [0.0, 0.0, 31.108]], "symbols": ["Zr", "Zr", "N", "N", "Cl", "Cl", "Zr", "Zr", "N", "N", "Cl", "Cl", "Zr", "Zr", "N", "N", "Cl", "Cl", "Zr", "Zr", "N", "N", "Cl", "Cl", "Ni", "Ni", "Ni", "Ni", "Ni", "Ni", "Ni", "Ni", "Ni", "Ni", "Ni", "Ni", "Ni", "Ni", "Ni", "Ni", "Ni", "Ni", "Ni", "Ni", "Ni", "Ni", "Ni", "Ni", "Ni", "Ni", "Ni", "Ni", "Ni", "Ni", "Ni", "Ni", "Ni", "Ni", "Ni", "Ni", "Ni", "Ni", "Ni", "Ni", "Ni", "Ni", "Ni", "Ni", "Ni"], "positions_A": [[0.546, 5.839, 22.306], [2.347, 6.879, 19.696], [0.549, 5.84, 20.114], [2.347, 6.878, 21.846], [0.542, 7.918, 24.107], [0.524, 7.933, 17.822], [-1.256, 8.96, 22.308], [0.544, 9.999, 19.698], [-1.256, 8.959, 20.124], [0.546, 9.999, 21.847], [-1.26, 11.039, 24.107], [-1.256, 11.018, 17.819], [4.149, 5.839, 22.307], [5.949, 6.88, 19.697], [4.145, 5.84, 20.117], [5.951, 6.876, 21.846], [4.146, 7.918, 24.107], [4.164, 7.93, 17.83], [2.348, 8.96, 22.307], [4.148, 9.999, 19.697], [2.346, 8.955, 20.117], [4.148, 10.0, 21.847], [2.344, 11.039, 24.108], [2.342, 11.039, 17.849], [4.806, 0.0, 15.001], [3.61, 2.078, 15.061], [2.404, -0.002, 15.009], [2.404, 4.167, 15.064], [1.199, 2.078, 15.051], [0.003, 0.0, 15.001], [-0.0, 4.162, 15.01], [-1.199, 2.081, 15.002], [-2.398, 4.163, 15.015], [2.402, 5.548, 13.027], [4.805, 1.387, 13.027], [0.0, 5.548, 13.027], [3.604, 3.468, 13.027], [2.402, 1.387, 13.027], [-2.402, 5.548, 13.027], [1.201, 3.468, 13.027], [0.0, 1.387, 13.027], [-1.201, 3.468, 13.027], [3.604, 4.855, 11.013], [6.006, 0.694, 11.013], [1.201, 4.855, 11.013], [4.805, 2.774, 11.013], [3.604, 0.694, 11.013], [-1.201, 4.855, 11.013], [2.402, 2.774, 11.013], [1.201, 0.694, 11.013], [0.0, 2.774, 11.013], [-2.402, 4.161, 9.0], [-3.604, 6.242, 9.0], [2.402, 4.161, 9.0], [-1.201, 2.081, 9.0], [4.805, 0.0, 9.0], [0.0, 4.161, 9.0], [3.604, 2.081, 9.0], [2.402, 0.0, 9.0], [1.201, 2.081, 9.0], [-1.201, 3.468, 7.0], [-2.402, 5.548, 7.0], [3.604, 3.468, 7.0], [0.0, 1.387, 7.0], [2.402, 5.548, 7.0], [1.201, 3.468, 7.0], [4.805, 1.387, 7.0], [0.0, 5.548, 7.0], [2.402, 1.387, 7.0]]}, "structure_after_dft": {"cell_A": [[7.207, 0.0, 0.0], [-3.604, 6.242, 0.0], [0.0, 0.0, 31.108]], "symbols": ["Zr", "Zr", "N", "N", "Cl", "Cl", "Zr", "Zr", "N", "N", "Cl", "Cl", "Zr", "Zr", "N", "N", "Cl", "Cl", "Zr", "Zr", "N", "N", "Cl", "Cl", "Ni", "Ni", "Ni", "Ni", "Ni", "Ni", "Ni", "Ni", "Ni", "Ni", "Ni", "Ni", "Ni", "Ni", "Ni", "Ni", "Ni", "Ni", "Ni", "Ni", "Ni", "Ni", "Ni", "Ni", "Ni", "Ni", "Ni", "Ni", "Ni", "Ni", "Ni", "Ni", "Ni", "Ni", "Ni", "Ni", "Ni", "Ni", "Ni", "Ni", "Ni", "Ni", "Ni", "Ni", "Ni"], "positions_A": [[0.538, 5.839, 22.411], [2.34, 6.88, 19.802], [0.539, 5.84, 20.234], [2.339, 6.88, 21.96], [0.538, 7.92, 24.216], [0.53, 7.925, 17.965], [-1.264, 8.96, 22.412], [0.537, 10.0, 19.802], [-1.264, 8.96, 20.239], [0.538, 10.001, 21.96], [-1.264, 11.041, 24.216], [-1.264, 11.032, 17.965], [4.141, 5.839, 22.411], [5.943, 6.88, 19.802], [4.14, 5.84, 20.235], [5.943, 6.879, 21.96], [4.141, 7.92, 24.216], [4.148, 7.924, 17.968], [2.339, 8.96, 22.411], [4.141, 10.0, 19.802], [2.339, 8.959, 20.235], [4.141, 10.001, 21.96], [2.34, 11.041, 24.216], [2.339, 11.04, 17.972], [4.804, -0.0, 14.966], [3.606, 2.079, 15.004], [2.402, -0.001, 14.972], [2.402, 4.164, 15.006], [1.199, 2.079, 14.998], [0.001, -0.0, 14.965], [-0.001, 4.162, 14.972], [-1.201, 2.081, 14.965], [-2.401, 4.162, 14.976], [2.402, 5.548, 12.974], [4.805, 1.387, 12.974], [0.0, 5.548, 12.974], [3.604, 3.468, 12.974], [2.402, 1.387, 12.974], [-2.402, 5.548, 12.974], [1.201, 3.468, 12.974], [0.0, 1.387, 12.974], [-1.201, 3.468, 12.974], [3.604, 4.855, 10.953], [6.006, 0.694, 10.953], [1.201, 4.855, 10.953], [4.805, 2.774, 10.953], [3.604, 0.694, 10.953], [-1.201, 4.855, 10.953], [2.402, 2.774, 10.953], [1.201, 0.694, 10.953], [0.0, 2.774, 10.953], [-2.402, 4.161, 8.93], [-3.604, 6.242, 8.93], [2.402, 4.161, 8.93], [-1.201, 2.081, 8.93], [4.805, 0.0, 8.93], [0.0, 4.161, 8.93], [3.604, 2.081, 8.93], [2.402, 0.0, 8.93], [1.201, 2.081, 8.93], [-1.201, 3.468, 6.922], [-2.402, 5.548, 6.922], [3.604, 3.468, 6.922], [0.0, 1.387, 6.922], [2.402, 5.548, 6.922], [1.201, 3.468, 6.922], [4.805, 1.387, 6.922], [0.0, 5.548, 6.922], [2.402, 1.387, 6.922]]}}, {"contact_thickness": "6 planes", "contact_strains": [-0.0198, -0.0198], "area_A2": 44.99, "weight": 0.5, "values": {"electron_barrier_eV": 0.165, "hole_barrier_eV": 2.717, "work_function_of_slab_underside_eV": 5.09, "vacuum_level_change_on_adding_sheet_eV": -0.368, "rigid_work_of_separation_J_per_m2": 0.409, "spacing_between_outer_planes_A": 2.857}, "largest_force_eV_per_A": 0.003, "structure_from_learned_potential": {"cell_A": [[7.207, 0.0, 0.0], [-3.604, 6.242, 0.0], [0.0, 0.0, 33.138]], "symbols": ["Zr", "Zr", "N", "N", "Cl", "Cl", "Zr", "Zr", "N", "N", "Cl", "Cl", "Zr", "Zr", "N", "N", "Cl", "Cl", "Zr", "Zr", "N", "N", "Cl", "Cl", "Ni", "Ni", "Ni", "Ni", "Ni", "Ni", "Ni", "Ni", "Ni", "Ni", "Ni", "Ni", "Ni", "Ni", "Ni", "Ni", "Ni", "Ni", "Ni", "Ni", "Ni", "Ni", "Ni", "Ni", "Ni", "Ni", "Ni", "Ni", "Ni", "Ni", "Ni", "Ni", "Ni", "Ni", "Ni", "Ni", "Ni", "Ni", "Ni", "Ni", "Ni", "Ni", "Ni", "Ni", "Ni", "Ni", "Ni", "Ni", "Ni", "Ni", "Ni", "Ni", "Ni", "Ni"], "positions_A": [[0.546, 5.84, 24.336], [2.346, 6.88, 21.725], [0.548, 5.84, 22.144], [2.347, 6.878, 23.876], [0.542, 7.918, 26.137], [0.524, 7.934, 19.852], [-1.256, 8.961, 24.337], [0.544, 10.0, 21.727], [-1.257, 8.96, 22.153], [0.546, 10.0, 23.877], [-1.26, 11.04, 26.137], [-1.257, 11.019, 19.85], [4.149, 5.84, 24.336], [5.949, 6.88, 21.726], [4.145, 5.84, 22.146], [5.951, 6.877, 23.876], [4.146, 7.919, 26.137], [4.163, 7.93, 19.86], [2.347, 8.96, 24.337], [4.148, 9.999, 21.726], [2.346, 8.956, 22.147], [4.147, 10.0, 23.876], [2.344, 11.04, 26.138], [2.343, 11.04, 19.878], [4.806, -0.0, 17.023], [3.61, 2.078, 17.081], [2.404, -0.002, 17.031], [2.404, 4.167, 17.084], [1.199, 2.078, 17.072], [0.003, 0.0, 17.023], [-0.001, 4.162, 17.032], [-1.199, 2.081, 17.024], [-2.398, 4.163, 17.036], [2.402, 5.548, 15.049], [4.805, 1.387, 15.049], [0.0, 5.548, 15.049], [3.604, 3.468, 15.049], [2.402, 1.387, 15.049], [-2.402, 5.548, 15.049], [1.201, 3.468, 15.049], [0.0, 1.387, 15.049], [-1.201, 3.468, 15.049], [3.604, 4.855, 13.036], [6.006, 0.694, 13.036], [1.201, 4.855, 13.036], [4.805, 2.774, 13.036], [3.604, 0.694, 13.036], [-1.201, 4.855, 13.036], [2.402, 2.774, 13.036], [1.201, 0.694, 13.036], [0.0, 2.774, 13.036], [-2.402, 4.161, 11.012], [-3.604, 6.242, 11.012], [2.402, 4.161, 11.012], [-1.201, 2.081, 11.012], [4.805, 0.0, 11.012], [0.0, 4.161, 11.012], [3.604, 2.081, 11.012], [2.402, 0.0, 11.012], [1.201, 2.081, 11.012], [-1.201, 3.468, 9.001], [-2.402, 5.548, 9.001], [3.604, 3.468, 9.001], [0.0, 1.387, 9.001], [2.402, 5.548, 9.001], [1.201, 3.468, 9.001], [4.805, 1.387, 9.001], [0.0, 5.548, 9.001], [2.402, 1.387, 9.001], [0.0, 2.774, 7.0], [-1.201, 4.855, 7.0], [4.805, 2.774, 7.0], [1.201, 0.694, 7.0], [3.604, 4.855, 7.0], [2.402, 2.774, 7.0], [6.006, 0.694, 7.0], [1.201, 4.855, 7.0], [3.604, 0.694, 7.0]]}, "structure_after_dft": {"cell_A": [[7.207, 0.0, 0.0], [-3.604, 6.242, 0.0], [0.0, 0.0, 33.138]], "symbols": ["Zr", "Zr", "N", "N", "Cl", "Cl", "Zr", "Zr", "N", "N", "Cl", "Cl", "Zr", "Zr", "N", "N", "Cl", "Cl", "Zr", "Zr", "N", "N", "Cl", "Cl", "Ni", "Ni", "Ni", "Ni", "Ni", "Ni", "Ni", "Ni", "Ni", "Ni", "Ni", "Ni", "Ni", "Ni", "Ni", "Ni", "Ni", "Ni", "Ni", "Ni", "Ni", "Ni", "Ni", "Ni", "Ni", "Ni", "Ni", "Ni", "Ni", "Ni", "Ni", "Ni", "Ni", "Ni", "Ni", "Ni", "Ni", "Ni", "Ni", "Ni", "Ni", "Ni", "Ni", "Ni", "Ni", "Ni", "Ni", "Ni", "Ni", "Ni", "Ni", "Ni", "Ni", "Ni"], "positions_A": [[0.541, 5.838, 24.364], [2.343, 6.878, 21.762], [0.542, 5.839, 22.184], [2.342, 6.878, 23.914], [0.541, 7.918, 26.17], [0.529, 7.926, 19.908], [-1.261, 8.959, 24.366], [0.54, 9.999, 21.762], [-1.261, 8.959, 22.19], [0.541, 9.999, 23.916], [-1.261, 11.04, 26.17], [-1.26, 11.026, 19.907], [4.144, 5.838, 24.365], [5.946, 6.879, 21.762], [4.142, 5.839, 22.185], [5.946, 6.877, 23.915], [4.144, 7.918, 26.17], [4.156, 7.925, 19.91], [2.342, 8.959, 24.365], [4.145, 9.998, 21.762], [2.342, 8.957, 22.185], [4.143, 10.0, 23.915], [2.342, 11.039, 26.17], [2.342, 11.039, 19.917], [4.804, -0.001, 17.032], [3.607, 2.078, 17.087], [2.402, -0.002, 17.04], [2.402, 4.166, 17.09], [1.198, 2.078, 17.08], [0.001, -0.001, 17.032], [-0.002, 4.162, 17.042], [-1.201, 2.082, 17.031], [-2.401, 4.162, 17.046], [2.402, 5.548, 15.044], [4.805, 1.387, 15.044], [0.0, 5.548, 15.044], [3.604, 3.468, 15.044], [2.402, 1.387, 15.044], [-2.402, 5.548, 15.044], [1.201, 3.468, 15.044], [0.0, 1.387, 15.044], [-1.201, 3.468, 15.044], [3.604, 4.855, 13.024], [6.006, 0.694, 13.024], [1.201, 4.855, 13.024], [4.805, 2.774, 13.024], [3.604, 0.694, 13.024], [-1.201, 4.855, 13.024], [2.402, 2.774, 13.024], [1.201, 0.694, 13.024], [0.0, 2.774, 13.024], [-2.402, 4.161, 10.992], [-3.604, 6.242, 10.992], [2.402, 4.161, 10.992], [-1.201, 2.081, 10.992], [4.805, 0.0, 10.992], [0.0, 4.161, 10.992], [3.604, 2.081, 10.992], [2.402, 0.0, 10.992], [1.201, 2.081, 10.992], [-1.201, 3.468, 8.971], [-2.402, 5.548, 8.971], [3.604, 3.468, 8.971], [0.0, 1.387, 8.971], [2.402, 5.548, 8.971], [1.201, 3.468, 8.971], [4.805, 1.387, 8.971], [0.0, 5.548, 8.971], [2.402, 1.387, 8.971], [0.0, 2.774, 6.964], [-1.201, 4.855, 6.964], [4.805, 2.774, 6.964], [1.201, 0.694, 6.964], [3.604, 4.855, 6.964], [2.402, 2.774, 6.964], [6.006, 0.694, 6.964], [1.201, 4.855, 6.964], [3.604, 0.694, 6.964]]}}], "notes_on_the_results": {"notes": ["in the slab's own method the sheet's conduction edge lies at −0.08 eV from the Fermi level, so with 0.1 eV of smearing electrons enter that band and hold the Fermi level there; the electron barrier uses HSE06's edge with its spin–orbit shift, which lies at +0.26 eV from that one"]}, "run_times": ["starting structure from the learned potential PET-MAD, 2 runs (69 to 78 atoms): 28 to 45 s each on 16 vCPUs (AMD EPYC).", "r²SCAN+rVV10 relaxation in our DFT code, 2 runs (69 to 78 atoms): 1,077 to 1,392 s each on 60 vCPUs (AMD EPYC).", "r²SCAN+rVV10 single point in our DFT code, 2 runs (69 to 78 atoms): 3,185 to 3,672 s each on 60 vCPUs (AMD EPYC, Intel Xeon).", "r²SCAN+rVV10 single points on the whole and its two parts in our DFT code, 2 runs (69 to 78 atoms): 662 to 743 s each on 60 vCPUs (AMD EPYC)."]}